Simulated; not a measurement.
{"formula": "SrEuMnSe3", "space_group": "Cmcm", "property": "Mössbauer parameters", "of": {"nucleus": "151Eu"}, "method": {"name": "r²SCAN+rVV10", "program": "dft", "known_error": "In our tests its isomer shifts missed 26 measured ones by 1.3 mm/s on average, of a range of 14."}, "notes": ["The parameters are for atoms at rest. Velocities are for the γ ray of 21.54 keV. The coupling is eQVzz, for the ground level's tabulated quadrupole moment Q of +903 mb (Stone, IAEA, INDC(NDS)-0833, 2021).", "The isomer shift is against EuF₃, from the density at the nucleus by a straight line that is fitted to the measured shifts of 26 sites. It spreads the shifts of Eu(II) about half as widely again as they are measured. For Eu(III) it has held only in oxides and a fluoride. Beside Cl and Br, r²SCAN left that ion partly divalent, and its shift 4 mm/s too low. We haven't compared this nucleus's calculated couplings with measured ones.", "Spin–orbit coupling is left out, which can move the gradients at and beside Eu. In our tests it moved some heavy elements' by next to nothing, and Bi's in Bi₂Se₃ by over half.", "The gradients are those of the magnetic state, whose order, uneven filling of the orbitals or slight distortion can give a site a gradient or an asymmetry that the structure's symmetry forbids.", "The remaining notes are on the crystal's structure and ground state.", "r²SCAN can make the volume of a compound of divalent Eu 5% too small.", "r²SCAN puts europium's filled 4f states too high, so the real gap may be much wider than r²SCAN's.", "r²SCAN+rVV10 can choose the wrong magnetic order, or give one to a crystal that really has none."], "values": {"sites": {"Eu": {"isomer_shift_mm_per_s": -10.8, "quadrupole_coupling_mm_per_s": 6.95, "Vzz_1e21_V_per_m2": 5.53, "asymmetry": 0.35, "Vzz_axis": "at 79° to its shortest bond (to Se)"}}}, "structure": {"cell": {"a": 4.205, "b": 13.639, "c": 11.358}, "sites": [["Sr", "4c", 0, 0.2469, 0.25], ["Eu", "4a", 0, 0, 0], ["Mn", "4c", 0, 0.5281, 0.25], ["Se", "4c", 0, 0.9205, 0.25], ["Se", "8f", 0, 0.3566, 0.5804]], "relaxed_in": "r²SCAN+rVV10", "starting_structure": "a calculated one from the Open Quantum Materials Database"}, "ground_state": {"method": "r²SCAN+rVV10", "program": "dft", "energy_above_hull_meV_per_atom": 67, "magnetic_order": "antiferromagnetic"}, "notes_on_the_results": {"notes": ["No hyperfine field is given, since in our tests at Eu and Gd its contact part was 3 to 8 times the whole measured field."]}, "run_times": {"this_property": ["r²SCAN+rVV10 single point with electric field gradients, with its SCF unconverged (24 atoms, 144 k-points, spin-polarised): 58 min on 16 vCPUs (Intel Xeon).", "r²SCAN+rVV10 single point with electric field gradients (24 atoms, 144 k-points, spin-polarised): 11 min on 16 vCPUs (Intel Xeon).", "Together these used 18 vCPU-hours."]}}